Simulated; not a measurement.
{"formula": "Tl2AcS8", "space_group": "C2/m", "property": "relaxed structure and formation energy", "method": {"name": "r²SCAN+rVV10", "program": "our DFT code", "known_error": "On compounds with a large volume per atom in our tests, it missed measured formation enthalpies by 0.06 eV per atom and volumes by 1.7% on average."}, "notes": ["The values with spin–orbit coupling rest on a further run, with no atom moved. All the others leave it out. In our tests on six compounds, our DFT code and VASP differed by 0.01 eV per atom on average in the coupling's effect on the formation energy.", "The hull is built from a list of measured and predicted phases of these elements, in the same method. Most of those were relaxed by a learned potential and then loosely by DFT, which in a few left the potential's cell as it was.", "Without spin–orbit coupling, which lowers free atoms of Tl, Pb, Bi and Po, the cohesive energy is too high.", "The states at the Fermi level are averaged over about 0.1 eV.", "A label such as S1 counts that element's sites, in the structure's order.", "The formation energy is relative to hcp Tl, fcc Ac and orthorhombic S₈.", "Our list of phases has no other structure of this formula, so none was compared.", "Actinium has no stable isotope, so this crystal is radioactive."], "caution": "Some of these results are doubtful; see the notes after them.", "values": {"formation_energy_eV_per_atom": -0.64, "energy_above_hull_meV_per_atom": 89, "cohesive_energy_eV_per_atom": 3.65, "band_gap_eV": 0.0, "states_at_fermi_level_per_eV_per_atom": 0.24, "unenhanced_sommerfeld_coefficient_mJ_per_K2_per_mol_of_atoms": 0.57, "density_g_per_cm3": 5.14, "volume_Å3_per_atom": 26.22, "magnetic_order": "none", "formation_energy_with_spin_orbit_eV_per_atom": -0.609, "band_gap_with_spin_orbit_eV": 0.0, "states_at_fermi_level_with_spin_orbit_per_eV_per_atom": 0.24, "dimensions_of_bonding": 3, "is_polar": false, "nearest_neighbours_Å": {"S–S": 2.03, "Ac–S": 3.07, "Tl–S": 3.09}, "neighbours": {"Tl": "10 S at 3.09 to 3.60 Å [1 more S at 3.84 Å]", "Ac": "10 S (6 at 3.07, 2 at 3.11 and 2 at 3.18 Å) [2 more S at 3.89 Å]", "S1": "1 S at 2.07 Å, 2 Ac at 3.11 and 3.18 Å and 2 Tl at 3.25 Å", "S2": "1 S at 2.03 Å, 1 Ac at 3.07 Å and 3 Tl (2 at 3.52 and 1 at 3.60 Å)", "S3": "2 S at 2.03 and 2.07 Å (104° apart) and 3 Tl (2 at 3.39 and 1 at 3.45 Å)", "S4": "1 S at 2.09 Å, 2 Ac at 3.07 Å and 2 Tl at 3.09 and 3.53 Å"}, "lowest_mixture_of_other_formulas": [{"formula": "Tl2S5", "space_group": "P2_12_12_1", "share_of_atoms": 0.636, "formation_energy_eV_per_atom": -0.2, "structure_is_from": "the Materials Project"}, {"formula": "AcS2", "space_group": "Pnma", "share_of_atoms": 0.273, "formation_energy_eV_per_atom": -2.207, "structure_is_by_analogy": true}, {"formula": "S", "share_of_atoms": 0.091}], "energy_above_that_mixture_meV_per_atom": 89}, "structure": {"cell": {"a": 19.314, "b": 5.782, "c": 5.601, "beta": 112.76}, "sites": [["Tl", "4i", 0.3507, 0, 0.1573], ["Ac", "2a", 0, 0, 0], ["S", "4i", 0.0808, 0, 0.6006], ["S", "4i", 0.1726, 0, 0.2239], ["S", "4i", 0.1884, 0, 0.6043], ["S", "4i", 0.4851, 0, 0.7996]], "relaxed_in": "r²SCAN+rVV10", "before_relaxation": {"source": "a calculated one from the Alexandria database", "space_group": "C2/m", "cell": {"a": 19.76, "b": 5.756, "c": 5.767, "beta": 104.37}, "sites": [["Tl", "4i", 0.3528, 0, 0.1974], ["Ac", "2a", 0, 0, 0], ["S", "4i", 0.0761, 0, 0.5466], ["S", "4i", 0.1598, 0, 0.1234], ["S", "4i", 0.1756, 0, 0.4882], ["S", "4i", 0.4934, 0, 0.8146]]}}, "notes_on_the_results": {"notes": ["DFT reaches this structure both by itself and after a learned potential has taken the relaxation's first steps. No distortion of lower symmetry was looked for, except any that an order of spins or orbitals brings, so the crystal may be unstable against one.", "The crystal's relaxation moved far from the starting structure.", "Through its 10 S, Tl shares faces with 4 Tl and 2 Ac, edges with 1 Tl and 2 Ac, and a corner with 1 Ac. Through its 10 S, Ac shares faces with 4 Tl, edges with 4 Tl and 4 Ac, and corners with 2 Tl.", "The crystal's strongest bonds, judged by their lengths, formed layers before its relaxation, and now form a three-dimensional network. A bond that joins them, Tl–S, has shortened from 4.68 to 3.45 Å.", "No moments survive from a start with parallel spins.", "Its Fermi level lies about 0.5 eV below a gap of about 0.7 eV, with 1 hole between them for every 11 atoms."]}, "run_times": {"relaxation_and_ground_state": ["The learned potential PET-MAD, first guess at the structure, which DFT may not use (11 atoms): 16 s on 4 vCPUs (AMD EPYC).", "Our DFT code, r²SCAN+rVV10 single point, 2 runs (11 atoms, spin-polarised): 73 s (32 k-points) and 90 s (36 k-points) on 4 vCPUs (Intel Xeon).", "Our DFT code, r²SCAN+rVV10 single point, 2 runs (11 atoms, 120 k-points, light settings): 10 s (spin-polarised) and 10 s on 16 vCPUs (Intel Xeon).", "Our DFT code, r²SCAN+rVV10 relaxation, 7 runs (11 atoms): from 53 s (60 k-points, 5 steps) to 14 min (135 k-points, spin-polarised, 28 steps) on 16 vCPUs, summing to 35 min.", "Our DFT code, r²SCAN+rVV10 single point with band energies (11 atoms, 168 k-points, bands at 218 k-points): 33 s on 16 vCPUs (Intel Xeon).", "Our DFT code, r²SCAN+rVV10 single point with density of states (11 atoms, 75 k-points, 600-point k-mesh for the density of states): 28 s on 16 vCPUs (Intel Xeon).", "Our DFT code, r²SCAN+rVV10+SOC single point with density of states (11 atoms, 75 k-points, 600-point k-mesh for the density of states): 3.4 min on 16 vCPUs (Intel Xeon).", "Together these used 11 vCPU-hours."]}}